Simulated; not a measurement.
{"formula": "Tl3Br7Cl", "space_group": "Cm", "property": "electric field gradients and quadrupole couplings", "method": {"name": "r²SCAN+rVV10", "program": "dft", "known_error": "In our tests on 74 crystals, none a known magnet or with a U, 83 quadrupole couplings lay typically 10% from the measured ones, but small ones can be far off, and in four salts with nearly degenerate d orbitals Fe's Mössbauer splittings were mostly 1.6 to 3 times too large."}, "notes": ["The gradients are for atoms at rest. Vzz is the tensor's principal value of largest size. A coupling is the size of eQVzz/h, for the isotope's tabulated quadrupole moment Q (Stone, IAEA, INDC(NDS)-0833, 2021). A site's number counts its element's sites in the structure's order.", "Spin–orbit coupling is left out, which can move the gradients at and beside Tl. In our tests it moved some heavy elements' by next to nothing, and Bi's in Bi₂Se₃ by over half.", "We haven't compared a gradient at Tl1 and Tl2 with measurement, so the known error doesn't cover it.", "The gradients are those of the magnetic state, whose order, uneven filling of the orbitals or slight distortion can give a site a gradient or an asymmetry that the structure's symmetry forbids. Where it makes a site's atoms differ, the largest is given. An NQR line leaves out the hyperfine field of that order, which would split it.", "The remaining notes are on the crystal's structure and ground state.", "r²SCAN+rVV10 can choose the wrong magnetic order, or give one to a crystal that really has none."], "caution": "Some of these results are doubtful; see the notes after them.", "values": {"sites": {"Tl1": {"Vzz_1e21_V_per_m2": 6.93, "asymmetry": 0.62}, "Tl2": {"Vzz_1e21_V_per_m2": 19.9, "asymmetry": 0.68}, "Br1": {"Vzz_1e21_V_per_m2": -6.12, "asymmetry": 0.51, "isotope": "79Br", "quadrupole_coupling_size_MHz": 45.7, "highest_NQR_line_MHz": 23.8}, "Br2": {"Vzz_1e21_V_per_m2": -36.4, "asymmetry": 0.24, "isotope": "79Br", "quadrupole_coupling_size_MHz": 272, "highest_NQR_line_MHz": 137}, "Br3": {"Vzz_1e21_V_per_m2": -36.0, "asymmetry": 0.2, "isotope": "79Br", "quadrupole_coupling_size_MHz": 269, "highest_NQR_line_MHz": 135}, "Br4": {"Vzz_1e21_V_per_m2": -33.7, "asymmetry": 0.95, "isotope": "79Br", "quadrupole_coupling_size_MHz": 251, "highest_NQR_line_MHz": 143}, "Br5": {"Vzz_1e21_V_per_m2": -33.4, "asymmetry": 0.95, "isotope": "79Br", "quadrupole_coupling_size_MHz": 250, "highest_NQR_line_MHz": 142}, "Cl": {"Vzz_1e21_V_per_m2": -3.63, "asymmetry": 0.91, "Vzz_axis": "at 72° to its shortest bond (to Tl)", "isotope": "35Cl", "quadrupole_coupling_size_MHz": 7.16, "highest_NQR_line_MHz": 4.05}}}, "structure": {"cell": {"a": 12.477, "b": 8.036, "c": 9.194, "beta": 130.06}, "sites": [["Tl", "2a", 0, 0, 0], ["Tl", "4b", 0.2493, 0.2501, 0.5014], ["Br", "2a", 0.0367, 0, 0.3525], ["Br", "2a", 0.4497, 0, 0.6608], ["Br", "2a", 0.5495, 0, 0.3417], ["Br", "4b", 0.2249, 0.2535, 0.1887], ["Br", "4b", 0.2757, 0.2471, 0.8159], ["Cl", "2a", 0.9468, 0, 0.6472]], "relaxed_in": "r²SCAN+rVV10", "starting_structure": "a calculated one from the Alexandria database"}, "ground_state": {"method": "r²SCAN+rVV10", "program": "dft", "energy_above_hull_meV_per_atom": 68, "magnetic_order": "antiferromagnetic"}, "notes_on_the_results": {"notes": ["By Löwdin's projections, Cl's p orbital along the axis of Vzz holds 1.83 electrons, and the two across it 1.76 each on average. These counts move charge from anions to cations, so they compare only between sites with like neighbours, and to about 0.03 electron. In our tests an imbalance of under 0.2 electron followed the gradient poorly.", "Where the asymmetry is near 1, Vzz's sign and axis say little.", "The remaining notes are on the crystal's structure and ground state.", "In r²SCAN+rVV10, a gap as narrow as this crystal's is often half the real one, or less.", "By the formula's charges, its Tl has a partly filled s shell, so in the real crystal those ions may split into two valences, and have no moments. In our tests the lowest forms of BaBiO₃, SrBiO₃ and BiO₂ had two Bi sites and no moments."]}, "run_times": {"this_property": ["r²SCAN+rVV10 single point with electric field gradients (22 atoms, 128 k-points, spin-polarised): 66 s on 16 vCPUs (Intel Xeon).", "r²SCAN+rVV10 single point (22 atoms, 128 k-points, spin-polarised): 2.2 min on 16 vCPUs (Intel Xeon).", "Together these used 52 vCPU-minutes."]}}